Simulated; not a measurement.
{"formula": "NbIr3Al2", "space_group": "P4/mmm", "property": "Bader charges", "method": {"name": "r²SCAN, with Bader's analysis of the density", "program": "our DFT code", "known_error": "In our tests on over 100 crystals, our DFT code's and VASP's mean charges of an element differed by 0.01 e in the median, and by about 0.3 e at most, in perchlorates, where our DFT code's match a calculation with all the electrons."}, "notes": ["Sites are numbered by element in the order of the structure's list, and are given only where an element's atoms differ by 0.05 e or more.", "A Bader charge is not an oxidation state: in a salt it's usually smaller, and in an alloy it also counts how the atoms share the space.", "Our own script averages the atoms' charges, and gives any maximum of the density on a bond between two like atoms of a non-metal or metalloid to those atoms.", "Electrons between the atoms, as in an electride, count as an atom's unless the density has a maximum there.", "The values leave out spin–orbit coupling."], "structure": {"cell": {"a": 2.915, "c": 10.039}, "sites": [["Nb", "1a", 0, 0, 0], ["Ir", "1d", 0.5, 0.5, 0.5], ["Ir", "2h", 0.5, 0.5, 0.1918], ["Al", "2g", 0, 0, 0.3441]], "relaxed_in": "r²SCAN", "starting_structure": "a calculated one from the Alexandria database"}, "values": {"mean_charges_e": {"Nb": 1.31, "Ir": -1.96, "Al": 2.28}, "charges_of_unlike_sites_e": {"Ir1": -2.26, "Ir2": -1.8}, "mean_basin_volumes_Å3": {"Nb": 12.8, "Ir": 21.4, "Al": 4.1}}, "ground_state": {"method": "r²SCAN", "program": "our DFT code", "energy_above_hull_meV_per_atom": 0, "magnetic_order": "none"}, "run_times": {"this_property": ["Our DFT code, r²SCAN single point with Bader charges (6 atoms, 1,014 k-points): 14 s on 4 vCPUs (AMD EPYC)."]}}